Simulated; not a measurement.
{"formula": "Pd3Pb", "space_group": "Pm-3m", "property": "relaxed structure and ground state", "method": {"name": "PBE+D3", "program": "dft", "in_general": "The crystal is relaxed with density functional theory in a plane-wave PAW code, using PBE+D3, with spin. That is PBE, a GGA functional, with the D3(BJ) correction for dispersion forces. DFT starts from a learned potential's guess (PET-MAD or PET-OMat) where that lies near the starting structure, and from the starting structure too where the guess goes far. A few collinear magnetic orders are tried wherever a moment survives, and the relaxation keeps the starting symmetry unless such an order lowers it. All this is at 0 K, for perfectly ordered crystals, without zero-point energy, spin–orbit coupling or a Hubbard U."}, "values": {"volume_Å3_per_atom": 16.63, "density_g_per_cm3": 13.14, "formation_energy_eV_per_atom": -0.311, "band_gap_eV": 0.0, "magnetic_order": "none"}, "structure": {"cell": {"a": 4.052}, "sites": [["Pd", "3c", 0, 0.5, 0.5], ["Pb", "1a", 0, 0, 0]], "relaxed_in": "PBE+D3", "starting_structure": "a measured one from the Crystallography Open Database", "before_relaxation": {"space_group": "Pm-3m", "cell": {"a": 4.014}, "sites": [["Pd", "3c", 0, 0.5, 0.5], ["Pb", "1a", 0, 0, 0]]}}, "measured": ["Measured at an unlisted temperature: a = 4.014 Å (Zeitschrift für Metallkunde 37, 137, 1946; COD 1538795). Cells that old were often given in kX units, and so may be 0.2% too short. The relaxed volume is 2.9% larger."], "notes_on_the_results": {"notes": ["Relaxed Pd₃Pb: space group Pm-3m, 4 atoms in the primitive cell, 16.63 Å³ per atom, 13.14 g/cm³", "Neighbours: Pd has 8 Pd at 2.87 Å and 4 Pb at 2.87 Å [cuboctahedron]. Pb has 12 Pd at 2.87 Å [cuboctahedron].", "Formation energy: −0.311 eV per atom, from fcc Pd (space group Fm-3m) and fcc Pb (space group Fm-3m).", "Magnetism: no moments. No lower state came from starting with parallel spins.", "Band gap (PBE+D3): none, as the valence and conduction bands overlap, by at least 0.45 eV. The density of states at the Fermi level, averaged over about 0.1 eV, is 0.20 per eV per atom."]}, "run_times": {"this_calculation": ["PBE+D3 single point, 4 runs (4 atoms): from 3 s (128 k-points, spin-polarised) to 5 s (500 k-points, spin-polarised, light settings) on 4 vCPUs (AMD EPYC), summing to 17 s.", "PBE+D3 relaxation, 2 runs (4 atoms): 4 s (9×9×9 k-mesh, 4 steps) and 10 s (3,456 k-points, 3 steps) on 4 vCPUs (AMD EPYC).", "PBE+D3 single point with band energies, 4 runs (4 atoms, 686 k-points): from 2 s (bands at 7 k-points) to 6 s (bands at 385 k-points) on 4 vCPUs (AMD EPYC), summing to 15 s.", "s-dftd3, D3 dispersion energies at several volumes (4 atoms): 1 s on 4 vCPUs (AMD EPYC).", "Together these used 3.1 vCPU-minutes."]}}